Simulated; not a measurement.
{"formula": "CsK2TcBr8", "space_group": "P2/m", "property": "electric field gradients and quadrupole couplings", "method": {"name": "r²SCAN+rVV10", "program": "dft", "known_error": "In our tests on 74 crystals, none a known magnet or with a U, 83 quadrupole couplings lay typically 10% from the measured ones, but small ones can be far off, and in four salts with nearly degenerate d orbitals Fe's Mössbauer splittings were mostly 1.6 to 3 times too large."}, "notes": ["The gradients are for atoms at rest. Vzz is the tensor's principal value of largest size. A coupling is the size of eQVzz/h, for the isotope's tabulated quadrupole moment Q (Stone, IAEA, INDC(NDS)-0833, 2021). A site's number counts its element's sites in the structure's order.", "The gradients are those of the magnetic state, whose order, uneven filling of the orbitals or slight distortion can give a site a gradient or an asymmetry that the structure's symmetry forbids. Where it makes a site's atoms differ, the largest is given. An NQR line leaves out the hyperfine field of that order, which would split it.", "The remaining notes are on the crystal's structure and ground state.", "Without a U, the gap in r²SCAN+rVV10 of a compound with moments on an open d shell can be several times too narrow.", "r²SCAN+rVV10 can choose the wrong magnetic order, or give one to a crystal that really has none."], "structure": {"cell": {"a": 5.999, "b": 7.109, "c": 9.4, "beta": 107.95}, "sites": [["Cs", "1a", 0, 0, 0], ["K", "2n", 0.3358, 0.5, 0.684], ["Tc", "1c", 0, 0, 0.5], ["Br", "2m", 0.3543, 0, 0.7313], ["Br", "2n", 0.2477, 0.5, 0.0039], ["Br", "4o", 0.1729, 0.2493, 0.3755]], "relaxed_in": "r²SCAN+rVV10", "starting_structure": "a calculated one from the Alexandria database"}, "values": {"sites": {"Cs": {"Vzz_1e21_V_per_m2": 4.04, "asymmetry": 0.01, "isotope": "133Cs", "quadrupole_coupling_size_MHz": 0.335, "highest_NQR_line_MHz": 0.072}, "K": {"Vzz_1e21_V_per_m2": -1.33, "asymmetry": 0.01, "isotope": "39K", "quadrupole_coupling_size_MHz": 1.94, "highest_NQR_line_MHz": 0.972}, "Tc": {"Vzz_1e21_V_per_m2": 0.92, "asymmetry": 0.55, "isotope": "99Tc", "quadrupole_coupling_size_MHz": 2.86, "highest_NQR_line_MHz": 0.465}, "Br1": {"Vzz_1e21_V_per_m2": 33.9, "asymmetry": 0.14, "Vzz_axis": "towards a neighbouring Tc", "isotope": "79Br", "quadrupole_coupling_size_MHz": 253, "highest_NQR_line_MHz": 127}, "Br2": {"Vzz_1e21_V_per_m2": 51.5, "asymmetry": 0.0, "Vzz_axis": "along a (towards a neighbouring Br)", "isotope": "79Br", "quadrupole_coupling_size_MHz": 384, "highest_NQR_line_MHz": 192}, "Br3": {"Vzz_1e21_V_per_m2": 33.0, "asymmetry": 0.07, "Vzz_axis": "towards a neighbouring Tc", "isotope": "79Br", "quadrupole_coupling_size_MHz": 246, "highest_NQR_line_MHz": 123}}}, "ground_state": {"method": "r²SCAN+rVV10", "program": "dft", "energy_above_hull_meV_per_atom": 44, "magnetic_order": "antiferromagnetic"}, "notes_on_the_results": {"notes": ["By Löwdin's projections, Br1's p orbital along the axis of Vzz holds 1.60 electrons, and the two across it 1.89 each on average; Br2's p orbital along the axis of Vzz holds 1.48 electrons, and the two across it 1.93 each on average; Br3's p orbital along the axis of Vzz holds 1.62 electrons, and the two across it 1.90 each on average. These counts move charge from anions to cations, so they compare only between sites with like neighbours, and to about 0.03 electron. In our tests such counts followed large changes of a gradient, but not always those of about 10%."]}, "run_times": {"this_property": ["r²SCAN+rVV10 single point with electric field gradients (24 atoms, 60 k-points, spin-polarised): 63 s on 16 vCPUs (Intel Xeon).", "r²SCAN+rVV10 single point (24 atoms, 60 k-points, spin-polarised): 34 s on 16 vCPUs (AMD EPYC).", "Together these used 26 vCPU-minutes."]}}